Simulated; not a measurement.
{"formula": "Sb2TeS2", "space_group": "R3m", "property": "Mössbauer parameters", "of": {"nucleus": "121Sb"}, "method": {"name": "r²SCAN+rVV10", "program": "dft", "known_error": "In our tests its isomer shifts missed 16 measured ones by 0.5 mm/s on average, and its quadrupole couplings missed 83 measured ones of various elements, three of them Sb's, by 10% in the median."}, "notes": ["The parameters are for atoms at rest. Velocities are for the γ ray of 37.13 keV. The coupling is eQVzz, for the ground level's tabulated quadrupole moment Q of −543 mb (Stone, IAEA, INDC(NDS)-0833, 2021). A site's number counts its element's sites in the structure's order.", "The isomer shift is against InSb, from the density at the nucleus by a straight line that is fitted to the measured shifts of 16 sites. In our tests that line put InSb itself at +0.47 mm/s, and not at zero. How well it ranks similar crystals hasn't been tested.", "Spin–orbit coupling is left out, which can move the gradients at and beside Sb and Te. In our tests it moved some heavy elements' by next to nothing, and Bi's in Bi₂Se₃ by over half.", "The remaining notes are on the crystal's structure and ground state.", "Without spin–orbit coupling, a narrow gap in r²SCAN+rVV10 of a compound of Sb, Te, Hg or Tl can be too wide as well as too narrow.", "With spin–orbit coupling a gap in r²SCAN+rVV10 is usually too narrow, so it needn't be nearer the real one than the gap without."], "values": {"sites": {"Sb1": {"isomer_shift_mm_per_s": -6.52, "quadrupole_coupling_mm_per_s": 0.08, "Vzz_1e21_V_per_m2": -0.185, "asymmetry": 0, "Vzz_axis": "along c"}, "Sb2": {"isomer_shift_mm_per_s": -8.02, "quadrupole_coupling_mm_per_s": 0.5, "Vzz_1e21_V_per_m2": -1.15, "asymmetry": 0, "Vzz_axis": "along c"}}, "mean_isomer_shift_mm_per_s": -7.27}, "structure": {"cell": {"a": 4.026, "c": 28.719}, "sites": [["Sb", "3a", 0, 0, 0], ["Sb", "3a", 0, 0, 0.2121], ["Te", "3a", 0, 0, 0.3958], ["S", "3a", 0, 0, 0.6048], ["S", "3a", 0, 0, 0.8312]], "relaxed_in": "r²SCAN+rVV10", "starting_structure": "a calculated one from the Alexandria database"}, "ground_state": {"method": "r²SCAN+rVV10", "program": "dft", "energy_above_hull_meV_per_atom": 44, "magnetic_order": "none"}, "notes_on_the_results": {"notes": ["By Löwdin's projections, Sb1's valence shell holds 1.92 s and 2.65 p electrons, of which the p orbital along the axis of Vzz holds 0.88 electrons, and the two across it 0.88 each on average; Sb2's valence shell holds 1.94 s and 2.32 p electrons, of which the p orbital along the axis of Vzz holds 0.78 electrons, and the two across it 0.77 each on average. These counts move charge from anions to cations, so they compare only between sites with like neighbours, and to about 0.03 electron. In our tests an imbalance of under 0.2 electron followed the gradient poorly. In a few test crystals an s electron was worth about −19 mm/s of shift, and a p electron +1."]}, "run_times": {"this_property": ["r²SCAN+rVV10 single point with electric field gradients (5 atoms, 392 k-points): 10 s on 4 vCPUs (AMD EPYC).", "r²SCAN+rVV10 single point (5 atoms, 392 k-points): 18 s on 4 vCPUs (AMD EPYC).", "Together these used 1.9 vCPU-minutes."]}}